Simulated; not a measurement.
{"subject": "A step of wet etching: the Si–C bond of Si(OH)₃–CH₃, attacked in water by water, helped by NH₃, with 3 further water molecules", "context": "The cluster is a free molecule that stands for one site of a low-k organosilicate, with no lattice to hold it. The etchant is met in ammonia and the SC-1 clean. Clusters and etchants are crossed systematically, so this needn't be a workable etch, and one step's rate isn't a film's etch rate.", "cluster_smiles": "O[Si:1](O)(O)[CH3:2]", "etchant_smiles": "[OH2:3].N", "numbered_atoms": "1 is the centre, 2 leaves it, and 3 or an atom like it attacks. Protons on N, O, S and halogens are free to move, so the names are of the starting forms.", "total_charge": 0, "method": {"search": "A learned potential (OrbMol-v2), with a correction for the solvent that we fitted to DFT, searched at random for the complexes, intermediates and saddles, with protons passing directly or by way of the other molecules. It kept only paths on which the named etchant breaks the named bond, though a water may bind the centre too, and which leave the cluster's other bonds whole. So an attack by another of the molecules, on another bond or on a capping group may be faster. Most of that search ran on a quicker network that we taught to copy the potential, which then refined the lowest. All structures are closed shells, so no path by way of radicals, or of the solid's own electrons and holes, was searched.", "structures_and_vibrations": "B3LYP-D4 in PySCF, in a C-PCM continuum of water with SMD's radii (but at least 2 Å for metals), then converged the lowest candidates, followed each saddle downhill to both its ends by relaxations in short steps, and gave the vibrations, by differences of its forces. Its basis is def2-SVP on H to F, and def2-TZVP on heavier atoms without the main groups' f functions, with diffuse functions on N, chalcogens and halogens. Every structure, vibration and energy here is from DFT or beyond. ", "energies": "Final energies are single points by PySCF, in the def2-TZVPD basis with density fitting, in SMD's continuum of water at 25 °C, with SMD18's radii for Br and I and at least 2 Å for each metal. Elements past Kr have def2's scalar-relativistic core potentials, and there is no other relativity, no spin–orbit coupling and no counterpoise correction. The second continuum is C-PCM, with 1.2 times the van der Waals radii (1.32 Å for H, and at least 2.4 Å for metals) and no surface tensions. The values in a vacuum are on the same structures. There most ions with two or more negative charges don't bind their last electrons, which only the basis holds in. CCSD(T) is a composite estimate of its basis limit in a vacuum, with ωB97M-V's solvation energy added: Hartree–Fock in quadruple zeta, MP2's correlation extrapolated from triple and quadruple zeta (both by PySCF), and Psi4's DLPNO-CCSD(T) less its local MP2 in triple zeta, with its normal cut-offs, but for a tight one on pairs and looser ones on triples. The bases are jun-cc-pV(n+d)Z for H, B to F and Al to Cl, cc-pwCVnZ for the d block, and aug-cc-pwCVnZ less its highest diffuse shell for the heavier p block, with core potentials from Cu on. The d block's outer cores and the heavier p block's d shells are correlated, and other cores are frozen. On 14 small reactions of ours, the local approximation was 0.014 eV (0.6% of their mean size) from canonical CCSD(T) on average, and at most 0.04 eV (3%), and bound every complex a little too weakly.", "charges_and_bond_orders": "Charges, Wiberg's bond orders (both in intrinsic atomic orbitals) and frontier levels are ωB97M-V's in SMD. Atoms are numbered by their lines in that point's own structure, and angles are in degrees.", "free_energies": "A free energy adds to each method's energy the zero-point and thermal terms of a rigid rotor and harmonic oscillator, with Grimme's free-rotor entropy for soft modes, at 1 mol/L. Each state is the lowest arrangement that was found for it, with no symmetry number or entropy of conformers, so values are for one bond. Changes of conformer and of hydrogen bonds, the moves of protons away from an intermediate's centre or within the reactants' and products' complexes, and a metal's uptake of water are all taken to be fast.", "barriers_and_rates": "The barrier is the largest rise in free energy along the path, from the separate reactants, their complex, or any intermediate that is reached before that rise's top. B3LYP-D4, with estimated thermal terms, judges which minima off the path are so reached. But where such a minimum seemed deep enough to raise the barrier, and its way in lay within about 30 kJ/mol of that top, ωB97M-V at 25 °C settles it for all methods. Every method's barrier is along the path that is lowest by ωB97M-V, which needn't be its own lowest. Rates are Eyring's, with no tunnelling or recrossing. The continuum is that of pure water at 25 °C at every temperature, which is a rough stand-in for a hot or concentrated bath, and its own entropy is counted in the energy. Bringing molecules together costs a gas's entropy here, so a barrier from the separate reactants probably grows too fast with temperature, by roughly 15 kJ/mol in 100 K, and these rates give no reliable activation energy."}, "known_errors": "These calculations missed their check against measurements, in every method. On 31 measured rates of molecules in water, ωB97M-V's barriers are 13 kJ/mol (17%) off on average, which is over a hundredfold in rate. It orders 49 of 53 clearly different pairs of molecules' rates rightly, but its differences are about as far off as the measured ones are large. Against 19 etch rates of Si, Ge and their compounds, each taken as one site's barrier, it's 27 kJ/mol (30%) off, and orders only 16 of 21 clear pairs rightly, so it doesn't predict selectivities. Its 22 activation energies are 30 kJ/mol (51%) too low on average. No molecule tested an oxidation, fluoride's attack on Si, or any bond of Si or Ge but Si–O, and nothing tested HfO₂, ZrO₂, a low-k film or any III–V compound but AlN. Water's own path also runs in such a bath, so a barrier above water's doesn't mean that this etchant slows the step. In our own tests, three new searches in place of the one, with an earlier and less thorough way of following them up, moved 102 barriers by 4 kJ/mol (6%) on average, 13 of them by over 10, and by at most 26. Converging and vibrating the structures again in a triple-zeta basis on every atom moved 21 smaller cases' barriers by 1.2 kJ/mol (1.4%) on average, and by at most 4. The forces leave out the grid's response. Adding it, on a finer grid, moved 34 structures' free energies by 0.3 kJ/mol on average (0.4% of a typical barrier), and by at most 3.", "separate_reactants": {"about": "The zero of every level is the cluster alone at 1 mol/L, and the etchant together with its waters at 1 mol/L, each in the continuum.", "cluster": {"centre": "Si2", "centre's_charge": 1.86, "centre's_neighbours": [{"atoms": "Si2–C1", "group": "CH₃, which leaves", "length_ang": 1.842, "bond_order": 0.79, "charge": -0.95}, {"atoms": "Si2–O3", "group": "OH", "length_ang": 1.65, "bond_order": 0.74, "charge": -0.92, "hydrogen_bonds_accepted": 0, "angle_from_the_leaving_atom": 114}, {"atoms": "Si2–O4", "group": "OH", "length_ang": 1.65, "bond_order": 0.74, "charge": -0.92, "hydrogen_bonds_accepted": 0, "angle_from_the_leaving_atom": 114}, {"atoms": "Si2–O5", "group": "OH", "length_ang": 1.651, "bond_order": 0.75, "charge": -0.92, "hydrogen_bonds_accepted": 0, "angle_from_the_leaving_atom": 106}], "highest_filled_eV": -11.13, "lowest_empty_eV": 0.699}, "etchant_with_its_waters": {"molecules": "NH₃ + 4 H₂O", "highest_filled_eV": -10.638, "imaginary_modes_counted_as_real_per_cm": ["34i"]}}, "mechanism": "associative: the centre takes a new group, and the bond breaks afterwards", "lowest_path_found": [{"point": "the reactants' complex", "molecules": "SiCH₆O₃ + NH₃ + 4 H₂O", "free_energy_at_25_C_kJ_per_mol": {"ωB97M-V": 14.2, "PBE0-D3(BJ)": 8.0, "r²SCAN-D4": 6.1, "LC-ωPBE-D3(BJ)": 15.0, "CCSD(T)": 18.1, "ωB97M-V in C-PCM": 13.8}, "energy_without_thermal_terms_by_ωB97M-V_kJ_per_mol": -49.5, "centre": "Si2", "centre's_charge": 1.82, "centre's_neighbours": [{"atoms": "Si2–C5", "group": "CH₃, which leaves", "length_ang": 1.843, "bond_order": 0.81, "charge": -0.93}, {"atoms": "Si2–O1", "group": "OH", "length_ang": 1.652, "bond_order": 0.75, "charge": -0.94, "hydrogen_bonds_accepted": 0, "angle_from_the_leaving_atom": 108}, {"atoms": "Si2–O3", "group": "OH", "length_ang": 1.651, "bond_order": 0.76, "charge": -0.94, "hydrogen_bonds_accepted": 0, "angle_from_the_leaving_atom": 109}, {"atoms": "Si2–O4", "group": "OH", "length_ang": 1.65, "bond_order": 0.74, "charge": -0.93, "hydrogen_bonds_accepted": 1, "angle_from_the_leaving_atom": 110}], "imaginary_modes_counted_as_real_per_cm": ["20i"]}, {"point": "saddle 1", "what": "Between the two ends of its descents, Si2–O6 forms and H18 moves from O6 to N7.", "unstable_mode_per_cm": "835i", "that_mode_mostly_changes": ["N7–H18", "O6–H18"], "free_energy_at_25_C_kJ_per_mol": {"ωB97M-V": 69.4, "PBE0-D3(BJ)": 66.3, "r²SCAN-D4": 57.0, "LC-ωPBE-D3(BJ)": 67.6, "CCSD(T)": 75.7, "ωB97M-V in C-PCM": 70.4}, "energy_without_thermal_terms_by_ωB97M-V_kJ_per_mol": 11.3, "centre": "Si2", "centre's_charge": 1.78, "centre's_neighbours": [{"atoms": "Si2–C5", "group": "CH₃, which leaves", "length_ang": 1.88, "bond_order": 0.76, "charge": -0.93}, {"atoms": "Si2–O1", "group": "OH", "length_ang": 1.778, "bond_order": 0.55, "charge": -0.92, "hydrogen_bonds_accepted": 1, "angle_from_the_leaving_atom": 95}, {"atoms": "Si2–O3", "group": "OH", "length_ang": 1.701, "bond_order": 0.67, "charge": -0.88, "hydrogen_bonds_accepted": 1, "angle_from_the_leaving_atom": 120}, {"atoms": "Si2–O4", "group": "OH", "length_ang": 1.692, "bond_order": 0.7, "charge": -0.93, "hydrogen_bonds_accepted": 0, "angle_from_the_leaving_atom": 120}, {"atoms": "Si2–O6", "group": "OH₂", "length_ang": 1.894, "bond_order": 0.44, "charge": -0.81, "hydrogen_bonds_accepted": 0, "angle_from_the_leaving_atom": 92}], "other_changing_bonds": [{"atoms": "O6–H18", "length_ang": 1.222, "bond_order": 0.42}, {"atoms": "N7–H18", "length_ang": 1.282, "bond_order": 0.44}]}, {"point": "intermediate 1", "what": "an adduct", "molecules": "SiCH₇O₄⁻ + NH₄⁺ + 3 H₂O", "free_energy_at_25_C_kJ_per_mol": {"ωB97M-V": 67.7, "PBE0-D3(BJ)": 66.2, "r²SCAN-D4": 59.6, "LC-ωPBE-D3(BJ)": 68.8, "CCSD(T)": 72.8, "ωB97M-V in C-PCM": 68.8}, "energy_without_thermal_terms_by_ωB97M-V_kJ_per_mol": -13.3, "centre": "Si2", "centre's_charge": 1.77, "centre's_neighbours": [{"atoms": "Si2–C5", "group": "CH₃, which leaves", "length_ang": 1.886, "bond_order": 0.76, "charge": -0.92}, {"atoms": "Si2–O1", "group": "OH", "length_ang": 1.712, "bond_order": 0.66, "charge": -0.89, "hydrogen_bonds_accepted": 1, "angle_from_the_leaving_atom": 120}, {"atoms": "Si2–O3", "group": "OH", "length_ang": 1.714, "bond_order": 0.65, "charge": -0.9, "hydrogen_bonds_accepted": 1, "angle_from_the_leaving_atom": 119}, {"atoms": "Si2–O4", "group": "OH", "length_ang": 1.808, "bond_order": 0.52, "charge": -0.91, "hydrogen_bonds_accepted": 1, "angle_from_the_leaving_atom": 93}, {"atoms": "Si2–O10", "group": "OH", "length_ang": 1.805, "bond_order": 0.53, "charge": -0.91, "hydrogen_bonds_accepted": 1, "angle_from_the_leaving_atom": 96}]}, {"point": "saddle 2", "what": "Between the two ends of its descents, Si2–C5 breaks and H18 moves from O3 to C5.", "unstable_mode_per_cm": "498i", "that_mode_mostly_changes": ["C5–H18"], "free_energy_at_25_C_kJ_per_mol": {"ωB97M-V": 162.6, "PBE0-D3(BJ)": 158.2, "r²SCAN-D4": 152.6, "LC-ωPBE-D3(BJ)": 172.9, "CCSD(T)": 171.0, "ωB97M-V in C-PCM": 160.6}, "energy_without_thermal_terms_by_ωB97M-V_kJ_per_mol": 100.7, "centre": "Si2", "centre's_charge": 1.89, "centre's_neighbours": [{"atoms": "Si2–C5", "group": "CH₃, which leaves", "length_ang": 2.719, "bond_order": 0.19, "charge": -1.05}, {"atoms": "Si2–O1", "group": "OH", "length_ang": 1.654, "bond_order": 0.74, "charge": -0.91, "hydrogen_bonds_accepted": 0, "angle_from_the_leaving_atom": 84}, {"atoms": "Si2–O3", "group": "OH", "length_ang": 1.653, "bond_order": 0.72, "charge": -0.93, "hydrogen_bonds_accepted": 1, "angle_from_the_leaving_atom": 72}, {"atoms": "Si2–O4", "group": "OH", "length_ang": 1.674, "bond_order": 0.67, "charge": -0.89, "hydrogen_bonds_accepted": 1, "angle_from_the_leaving_atom": 172}, {"atoms": "Si2–O6", "group": "OH", "length_ang": 1.667, "bond_order": 0.69, "charge": -0.89, "hydrogen_bonds_accepted": 1, "angle_from_the_leaving_atom": 82}], "other_changing_bonds": [{"atoms": "O3–H18", "length_ang": 1.045, "bond_order": 0.62}, {"atoms": "C5–H18", "length_ang": 1.765, "bond_order": 0.19}], "other_imaginary_modes_counted_as_real_per_cm": ["1i"]}, {"point": "the products' complex", "molecules": "SiH₃O₄⁻ + CH₄ + NH₄⁺ + 3 H₂O", "free_energy_at_25_C_kJ_per_mol": {"ωB97M-V": -70.3, "PBE0-D3(BJ)": -71.2, "r²SCAN-D4": -83.6, "LC-ωPBE-D3(BJ)": -69.1, "CCSD(T)": -68.0, "ωB97M-V in C-PCM": -64.5}, "energy_without_thermal_terms_by_ωB97M-V_kJ_per_mol": -126.4, "centre": "Si2", "centre's_charge": 1.89, "centre's_neighbours": [{"atoms": "Si2–C5", "group": "CH₄, which leaves", "length_ang": 4.329, "bond_order": 0, "charge": -0.67}, {"atoms": "Si2–O1", "group": "OH", "length_ang": 1.671, "bond_order": 0.66, "charge": -0.9, "hydrogen_bonds_accepted": 1}, {"atoms": "Si2–O3", "group": "OH", "length_ang": 1.661, "bond_order": 0.7, "charge": -0.93, "hydrogen_bonds_accepted": 0}, {"atoms": "Si2–O4", "group": "OH", "length_ang": 1.649, "bond_order": 0.73, "charge": -0.95, "hydrogen_bonds_accepted": 0}, {"atoms": "Si2–O8", "group": "O", "length_ang": 1.584, "bond_order": 0.96, "charge": -1.09, "hydrogen_bonds_accepted": 2}], "imaginary_modes_counted_as_real_per_cm": ["19i"]}], "barrier": {"at_25_C_kJ_per_mol": {"ωB97M-V": 162.6, "PBE0-D3(BJ)": 158.2, "r²SCAN-D4": 152.6, "LC-ωPBE-D3(BJ)": 172.9, "CCSD(T)": 171.0, "ωB97M-V in C-PCM": 160.6}, "range_over_the_methods_kJ_per_mol": 20.3, "that_range_as_percent_of_ωB97M-V's_barrier": 12, "by_ωB97M-V_it_runs": "from the separate reactants to saddle 2", "its_parts_by_ωB97M-V_kJ_per_mol": {"energy_in_a_vacuum": 87.4, "the_continuum": 13.3, "zero_point_energy": 7.6, "thermal_enthalpy": -3.4, "minus_T_times_entropy": 57.7}, "the_same_rise_by_the_structures'_B3LYP-D4_kJ_per_mol": 177.6}, "rates": [{"celsius": 25, "barrier_by_ωB97M-V_kJ_per_mol": 162.6, "log10_of_the_rate_per_second_with_1_mol_per_L_of_etchant": {"ωB97M-V": -15.7, "PBE0-D3(BJ)": -14.9, "r²SCAN-D4": -13.9, "LC-ωPBE-D3(BJ)": -17.5, "CCSD(T)": -17.2, "ωB97M-V in C-PCM": -15.3}, "log10_of_the_dilute_rate_constant_from_the_separate_reactants_by_ωB97M-V_L_per_mol_s": -15.7}, {"celsius": 80, "barrier_by_ωB97M-V_kJ_per_mol": 173.4, "log10_of_the_rate_per_second_with_1_mol_per_L_of_etchant": {"ωB97M-V": -12.8, "PBE0-D3(BJ)": -12.1, "r²SCAN-D4": -11.3, "LC-ωPBE-D3(BJ)": -14.3, "CCSD(T)": -14.0, "ωB97M-V in C-PCM": -12.5}}], "net_reaction": {"about": "That bond's reaction with the neutral reagent, between separate molecules in the continuum with no explicit water, each at 1 mol/L but for water, which is pure. Against eight measured equilibria, ωB97M-V's net reactions are 28 kJ/mol (109%) too favourable for the four in which HF replaces a borate's OH, and 6 (47%) off on average for the rest.", "smiles": "C[Si](O)(O)O + O >> C + O[Si](O)(O)O", "free_energy_at_25_C_kJ_per_mol": {"ωB97M-V": -99.2, "PBE0-D3(BJ)": -93.7, "r²SCAN-D4": -103.7, "LC-ωPBE-D3(BJ)": -94.5, "CCSD(T)": -100.1, "ωB97M-V in C-PCM": -107.6}, "energy_without_thermal_terms_by_ωB97M-V_kJ_per_mol": -90.0}, "other_saddles_or_held_points": {"about": "These are the structures' own B3LYP-D4 energies, with no thermal terms, above the reactants' complex. None is on the paths above.", "list": [{"between": ["the reactants' complex", "an adduct"], "is_a_saddle": true, "energy_kJ_per_mol": 54.3, "changing_bonds_ang": ["Si–N 2.46"]}]}, "starts_in_the_search": 8262, "series": ["Si–CH₃, with OH or F on the centre, in which what changes is the number of F groups on the centre", "Si–CH₃, with OH or OSiH₃ on the centre, in which what changes is the number of OSiH₃ groups on the centre", "Si–CH₃, with OH or CH₃ on the centre, in which what changes is the number of CH₃ groups on the centre", "Si(OH)₃ bound to an organic group, in which what changes is the group that leaves", "Si(OH)₃ bound to a bridging C, in which what changes is the group that leaves", "Si(OH)₃–CH₃ with each etchant"], "structures_ang": {"the separate cluster": ["C -1.303 -0.130 0.599", "Si 0.368 -0.042 -0.171", "O 1.531 -0.867 0.659", "O 0.465 -0.794 -1.636", "O 0.737 1.563 -0.290", "H -1.301 0.343 1.595", "H -1.620 -1.178 0.714", "H -2.048 0.391 -0.025", "H 1.711 -0.606 1.575", "H -0.128 -0.497 -2.342", "H 1.587 1.818 -0.679"], "the reactants' complex": ["O -1.807 0.871 0.381", "Si -0.693 0.551 1.558", "O 0.440 1.751 1.622", "O 0.057 -0.881 1.227", "C -1.575 0.459 3.173", "O -1.079 -2.740 -0.391", "N 2.342 -0.758 -0.113", "O 1.516 2.249 -0.851", "O -0.133 -1.598 -2.685", "O -0.589 0.989 -2.080", "H -1.463 0.921 -0.544", "H 0.877 1.999 0.769", "H -0.743 -2.072 0.261", "H -2.136 1.387 3.371", "H -2.290 -0.380 3.178", "H -0.862 0.304 3.998", "H -0.471 -2.062 -1.875", "H -2.045 -2.675 -0.346", "H 2.358 -1.393 -0.914", "H 0.961 -0.848 0.730", "H 3.186 -0.945 0.432", "H 1.562 3.183 -1.103", "H 2.426 0.193 -0.483", "H -0.396 0.052 -2.357", "H 0.810 -1.819 -2.726", "H 0.792 1.863 -1.402", "H -1.046 1.401 -2.829"], "saddle 1": ["O -1.485 2.242 -0.165", "Si -0.897 0.620 -0.592", "O 0.399 0.822 0.491", "O -0.732 1.083 -2.211", "C -2.452 -0.275 -0.027", "O -0.062 -1.006 -1.089", "N 2.415 -0.852 -1.427", "O -0.087 3.500 1.697", "O 1.480 -1.128 2.008", "O -0.172 -2.991 0.887", "H -2.249 2.543 -0.675", "H 1.092 -0.384 1.474", "H -0.450 0.359 -2.787", "H -2.504 -1.332 -0.326", "H -2.515 -0.228 1.073", "H -3.347 0.238 -0.416", "H -0.191 -1.738 -0.444", "H 1.146 -0.939 -1.260", "H 2.901 -0.998 -0.538", "H 2.767 -1.542 -2.096", "H 2.673 0.077 -1.772", "H -0.706 3.207 0.975", "H 0.490 4.158 1.281", "H 0.396 1.665 0.979", "H 1.291 -0.903 2.931", "H 0.461 -2.423 1.394", "H 0.338 -3.776 0.635"], "intermediate 1": ["O -0.591 1.170 0.856", "Si 0.973 0.707 0.334", "O 1.213 -0.711 -0.598", "O 1.103 -0.341 1.801", "C 2.467 1.749 0.820", "O -0.357 -2.561 2.046", "N -1.354 -1.340 -1.638", "O -1.609 1.301 -2.612", "O -2.375 -0.961 1.003", "O 0.628 1.599 -1.198", "H -1.001 1.815 0.262", "H 1.472 -1.468 -0.051", "H 1.016 0.156 2.626", "H 3.356 1.104 0.927", "H 2.707 2.552 0.107", "H 2.297 2.212 1.807", "H 0.221 -1.743 1.995", "H -0.386 -2.795 2.986", "H -1.561 -2.180 -2.185", "H -1.592 -0.476 -2.171", "H -0.342 -1.285 -1.395", "H -1.422 1.508 -3.540", "H -0.748 1.463 -2.124", "H -1.801 -1.627 1.447", "H -1.818 -0.147 1.024", "H 1.391 1.637 -1.790", "H -1.887 -1.337 -0.740"], "saddle 2": ["O 3.189 -1.134 0.326", "Si 1.626 -0.666 0.056", "O 1.342 0.859 -0.515", "O 1.253 -1.563 -1.308", "C 2.096 1.079 2.086", "O 0.527 -1.286 1.145", "N -2.153 -1.290 0.157", "O -0.963 1.634 -1.684", "O -1.199 -1.037 -2.544", "O -2.731 1.482 0.411", "H 3.591 -0.660 1.070", "H -2.146 1.664 -0.365", "H 1.411 -2.517 -1.259", "H 2.046 2.189 2.095", "H 1.424 0.756 2.910", "H 3.126 0.835 2.419", "H 0.570 -0.806 1.989", "H 1.578 1.282 0.411", "H -2.514 -0.330 0.355", "H -2.822 -2.001 0.465", "H -1.980 -1.360 -0.868", "H -0.815 2.433 -2.212", "H -1.239 -1.408 0.640", "H -0.307 -1.283 -2.211", "H -0.086 1.412 -1.270", "H -3.612 1.780 0.139", "H -1.212 -0.062 -2.437"], "the products' complex": ["O 2.014 -0.243 0.967", "Si 1.388 1.295 0.781", "O 2.740 2.253 0.899", "O 0.485 1.683 2.105", "C -1.526 -1.855 0.215", "O 1.941 -2.429 -0.695", "N 0.512 -0.585 -2.353", "O 0.608 1.375 -0.595", "O -2.209 1.219 1.961", "O -1.993 1.676 -0.706", "H 2.511 -0.421 1.779", "H 2.596 3.209 0.956", "H -0.482 1.471 2.087", "H -1.990 -1.549 -0.733", "H -1.095 -2.861 0.106", "H -0.732 -1.144 0.476", "H 1.976 -1.685 -0.047", "H 1.330 -3.071 -0.303", "H 0.559 0.245 -1.656", "H 0.995 -1.393 -1.910", "H -0.464 -0.832 -2.541", "H 0.972 -0.346 -3.236", "H -2.287 -1.865 1.009", "H -2.428 0.282 2.077", "H -2.255 1.372 0.981", "H -2.180 2.596 -0.944", "H -0.986 1.605 -0.680"]}, "run_times": ["search by a learned potential (OrbMol-v2) plus a model of solvation (27 atoms): 653 s on 32 vCPUs (Intel Xeon).", "convergence of saddles, with the descents to their ends, by B3LYP-D4 in C-PCM water, in PySCF, 4 runs (27 atoms): 67 to 745 s each on 8 vCPUs (AMD EPYC).", "relaxation of the lowest candidates by B3LYP-D4 in C-PCM water, in PySCF, 3 runs (27 atoms): 322 to 471 s each on 8 vCPUs (AMD EPYC).", "vibrations by B3LYP-D4 in C-PCM water, in PySCF, 5 runs (27 atoms): 555 to 780 s each on 16 vCPUs (AMD EPYC, Intel Xeon).", "search by a learned potential (OrbMol-v2) plus a model of solvation, 2 runs (11 to 16 atoms): 84 to 433 s each on 16 vCPUs (AMD EPYC).", "relaxation of the lowest candidates by B3LYP-D4 in C-PCM water, in PySCF, 5 runs (3 to 16 atoms): 17 to 155 s each on 4 vCPUs (AMD EPYC).", "vibrations by B3LYP-D4 in C-PCM water, in PySCF, 5 runs (3 to 16 atoms): 7 to 267 s each on 4 vCPUs (AMD EPYC).", "search by a learned potential (OrbMol-v2) plus a model of solvation, 3 runs (3 to 9 atoms): 10 to 208 s each on 4 vCPUs (AMD EPYC).", "def2-TZVPD single points in PySCF, in four functionals in SMD water, and in ωB97M-V also in C-PCM and a vacuum, 10 runs (3 to 27 atoms): 18 to 787 s each on 4 vCPUs (AMD EPYC, Intel Xeon)."]}